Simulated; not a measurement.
{"formula": "K2Cr3As3", "space_group": "Amm2", "property": "magnetic ordering temperature, exchange couplings and magnons", "method": {"name": "r²SCAN linear response, with a classical Monte Carlo", "program": "The DFT code and UppASD 6.0.2"}, "notes": ["These values belong to the calculated collinear order, which may well not be the real one, and another order would have others.", "The spins are turned slightly, with all the electrons free to relax, and the energy is mapped on E = −Σ J e·e over pairs of unit vectors, so a positive J favours parallel spins.", "The Curie–Weiss temperature is much rougher than an ordering temperature, and can have the wrong sign where couplings compete.", "A coupling's neighbours are the number of such pairs that an atom of its first site has, on average.", "An element's sites are numbered as they come in the structure.", "The remaining notes are on the crystal's structure and ground state.", "r²SCAN can give a metal moments that are too large, or that the real one lacks, and can choose the wrong order.", "r²SCAN's large moments on Cr made several metals' volumes over 5% too large in our tests."], "caution": "Some of these results are doubtful; see the notes after them.", "values": {"curie_temperature_K": null, "mean_field_temperature_K": 1600, "curie_weiss_temperature_K": -353, "model_keeps_the_order": true, "magnon_bandwidth_meV": 421, "mean_spins_with_what_they_induce_μB": {"Cr4": 2.67, "Cr2": 2.65, "Cr3": 2.66, "Cr1": 2.65}, "chief_couplings": [{"pair": "Cr2–Cr3", "distance_Å": 2.71, "neighbours": 4, "spins": "opposed", "J_meV": -62.0}, {"pair": "Cr4–Cr1", "distance_Å": 2.72, "neighbours": 2, "spins": "opposed", "J_meV": -62.2}, {"pair": "Cr4–Cr1", "distance_Å": 8.91, "neighbours": 2, "spins": "opposed", "J_meV": -0.36}, {"pair": "Cr4–Cr1", "distance_Å": 11.53, "neighbours": 2, "spins": "opposed", "J_meV": -0.2}, {"pair": "Cr3–Cr1", "distance_Å": 2.74, "neighbours": 1, "spins": "opposed", "J_meV": -106.8}, {"pair": "Cr4–Cr3", "distance_Å": 2.81, "neighbours": 2, "spins": "parallel", "J_meV": 83.7}, {"pair": "Cr4–Cr3", "distance_Å": 4.13, "neighbours": 2, "spins": "parallel", "J_meV": 12.6}, {"pair": "Cr4–Cr2", "distance_Å": 2.82, "neighbours": 1, "spins": "opposed", "J_meV": -78.2}, {"pair": "Cr3–Cr3", "distance_Å": 2.98, "neighbours": 1, "spins": "parallel", "J_meV": -13.2}, {"pair": "Cr2–Cr2", "distance_Å": 4.37, "neighbours": 2, "spins": "parallel", "J_meV": 36.0}]}, "structure": {"cell": {"a": 4.369, "b": 10.157, "c": 17.305}, "sites": [["K", "2a", 0, 0, 0], ["K", "2b", 0.5, 0, 0.2108], ["K", "4d", 0, 0.1923, 0.806], ["Cr", "2a", 0, 0, 0.6234], ["Cr", "2b", 0.5, 0, 0.4551], ["Cr", "4d", 0, 0.1469, 0.4903], ["Cr", "4e", 0.5, 0.1508, 0.5922], ["As", "2a", 0, 0, 0.3722], ["As", "2b", 0.5, 0, 0.708], ["As", "4d", 0, 0.2433, 0.122], ["As", "4e", 0.5, 0.2456, 0.958]], "relaxed_in": "r²SCAN", "starting_structure": "a calculated one from the Materials Cloud three-dimensional crystals database, as copied in the data set Massive Atomic Diversity"}, "ground_state": {"method": "r²SCAN", "program": "dft", "energy_above_hull_meV_per_atom": 0, "magnetic_order": "ferrimagnetic"}, "notes_on_the_results": {"notes": ["In this calculation it is a metal.", "All of one atom's couplings add up to: Cr4 +381, Cr2 +420, Cr3 +411, Cr1 +473 meV. In such a sum each counts as positive where it favours this order. The model fades them out between 12 and 24 Å, and each sum is of the faded ones, though the chief couplings are given whole. In the model, parallel spins lie 252 meV per spin above this order, with the structure held.", "In the model this order is stable against every small turn, so no spiral, canting or other order lies lower.", "In a classical Monte Carlo (UppASD) it orders at 186 K, against 1600 K in mean field. Its couplings of over a twentieth of the strongest join the spins only into chains. The Monte Carlo's figure then rests on what little holds the order together, and on the shape of the sample that was simulated, so it isn't given as a value. Whether and where the real crystal orders would also depend on quantum fluctuations and on the anisotropy, which is left out. In a ferrimagnet the Curie–Weiss temperature describes only the susceptibility far above the transition, and says little about the transition itself.", "The magnons are from linear spin-wave theory without anisotropy, and the stiffness D of ħω = Dq² is 77 meV Å², the geometric mean of three principal values that run from 3.0 to 1400. That is an exchange stiffness A of 0.43 pJ/m. But the long waves depend too much on distant couplings for that to be given as a value. The higher magnons would be broadened by the electrons' spin flips.", "The response is on a k-mesh of 275 points, with a smearing of 0.1 eV.", "A metal's distant couplings converge slowly. In our test on 142 metals of up to 16 atoms, by the force theorem, a k-mesh 1.5 times as fine, with the couplings faded out by 36 Å, changed the mean-field temperature by a median 1%. It changed those stiffnesses and magnon speeds that we would give as values by a median 3%, and one in ten by over 14%, and it reversed the order's stability against small turns in 9 of the metals.", "The remaining notes are on the crystal's structure and ground state.", "The crystal's relaxation began in space group P-6m2 with 16 atoms in the primitive cell, and didn't keep that symmetry.", "Learned potentials relaxed some other structures of this formula and put them higher, and DFT didn't calculate them, so one may still be lower.", "A non-collinear magnetic order, of which none was calculated, is likely to be lower."]}, "run_times": {"this_property": ["r²SCAN single point (16 atoms, 40 k-points, spin-polarised, light settings): 29 s on 4 vCPUs (AMD EPYC).", "r²SCAN single point with exchange couplings (16 atoms, 275 k-points, spin-polarised): 13 min on 16 vCPUs (Intel Xeon).", "UppASD, classical Heisenberg Monte Carlo temperature scan with the model's ground state and spin waves (6 spins and 2,674 couplings per cell, supercells of some thousands of spins): 21 min on 2 vCPUs (Intel Xeon).", "Together these used 4.1 vCPU-hours."]}}